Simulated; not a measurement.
{"material": "InSe on SiH", "family": "stacked monolayers of unlike semiconductors", "design": {"first": "SiH", "second": "InSe"}, "what": "The band offsets of one monolayer on another. The barrier for an electron is the second sheet's conduction edge less the first's, and for a hole the first's valence edge less the second's. Where a sheet's two faces are of different elements, the one named last faces the other sheet. A polar sheet's free structure may be given either way up. No sheet's stability was tested. Structures are Cartesian, in Å.", "method": "Each free sheet is relaxed in r²SCAN+rVV10 within its structure type, after a rough relaxation in PBEsol. Its band edges against the vacuum are HSE06's, with r²SCAN's shift by spin–orbit coupling. A slightly strained common cell, relaxed in r²SCAN+rVV10, adds the dipole that joining makes. It stands for a twisted or incommensurate stack, on which the spacing and binding depend. The sheets' mixing of states and screening of each other are left out, as are excitons, and an alloy is one ordered cell. All is in VASP, without spin polarisation.", "check_against_measurements": {"summary": "No barrier for electrons was scored against a measurement in this family. Five between dichalcogenides of Mo, W or Pt were missed by 0.07 eV on average (Baranowski 2017, Li 2021, Catanzaro 2023, Zhao 2024, Zhang 2025). The one that was found for another sheet, from MoS₂ into BN, is converted from two measurements for holes that disagree (Xing 2020, Huberich 2026), and the calculation is 1.3 eV under their mean. The barrier for holes failed its check, mostly through doubtful measurements that it missed by up to 2.8 eV, as from WSe₂ into SnS₂ (Zribi 2019). It was 0.4 to 0.5 eV too small into BN from three dichalcogenides (Ulstrup 2019, Sushko 2020, Magorrian 2022), and 0.4 too large from MoSe₂ into PbI₂ (Xiao 2020). From WS₂ into GaS it is 0.97 eV, against 0.58 for stoichiometric GaS and 0.92 for a sulphur-poor film (Lu 2021). The least change below is a guess from those misses. No binding energy was checked.", "properties": {"barrier for electrons": {"bar": "unchecked", "least_change_taken_as_resolved": "0.6 eV"}}, "failed": {"barrier for holes": "an error in a change of 1.12 eV, against a bar of 0.35 and 1.07 for predicting no change, mostly through three doubtful measurements among nine"}}, "first": {"name": "SiH", "formula": "SiH", "structure_type": "a honeycomb capped on both sides", "edges_against_the_facing_vacuum_eV": {"r2SCAN": {"valence": -5.288, "conduction": -2.831}, "HSE06": {"valence": -5.566, "conduction": -2.642}, "HSE06_with_spin_orbit_shift": {"valence": -5.55, "conduction": -2.643}}, "edges_in_this_cell's_zone": ["Γ", "M"], "gap_eV": 2.907, "least_direct_gap_eV": 3.195, "vacuum_rise_from_far_to_facing_side_eV": -0.0, "before_relaxing": {"symbols": ["H", "Si", "Si", "H"], "cell": [[3.7074, 0.0, 0.0], [-1.8537, 3.210703, 0.0], [0.0, 0.0, 17.428893]], "positions": [[0.0, 0.0, 7.0], [0.0, 0.0, 8.42], [-0.0, 2.140468, 9.008893], [-0.0, 2.140468, 10.428893]]}, "relaxed": {"symbols": ["H", "Si", "Si", "H"], "cell": [[3.856507, 0.0, 0.0], [-1.928253, 3.339833, 0.0], [0.0, 0.0, 17.708693]], "positions": [[0.0, 0.0, 7.0], [0.0, 0.0, 8.491607], [0.0, 2.226555, 9.217086], [0.0, 2.226555, 10.708693]]}}, "second": {"name": "InSe", "formula": "InSe", "structure_type": "like GaSe, with pairs of bonded cations", "edges_against_the_facing_vacuum_eV": {"r2SCAN": {"valence": -6.247, "conduction": -4.191}, "HSE06": {"valence": -6.51, "conduction": -4.098}, "HSE06_with_spin_orbit_shift": {"valence": -6.481, "conduction": -4.092}}, "edges_in_this_cell's_zone": ["0.26 Å⁻¹ from Γ", "Γ"], "gap_eV": 2.388, "least_direct_gap_eV": 2.426, "vacuum_rise_from_far_to_facing_side_eV": 0.0, "before_relaxing": {"symbols": ["Se", "In", "In", "Se"], "cell": [[4.0348, 0.0, 0.0], [-2.0174, 3.494239, 0.0], [0.0, 0.0, 19.238218]], "positions": [[0.0, 2.329493, 7.0], [0.0, 0.0, 8.199109], [0.0, 0.0, 11.039109], [0.0, 2.329493, 12.238218]]}, "relaxed": {"symbols": ["Se", "In", "In", "Se"], "cell": [[4.011502, 0.0, 0.0], [-2.005751, 3.474063, 0.0], [0.0, 0.0, 19.338105]], "positions": [[-0.0, 2.316042, 7.0], [-0.0, 0.0, 8.276036], [-0.0, 0.0, 11.062069], [-0.0, 2.316042, 12.338105]]}}, "alignment": "type II, with electrons in InSe and holes in SiH, 1.48 eV apart", "barriers_from_first_into_second_eV": {"electron": -1.427, "hole": 0.909}, "stack": {"principal_strains": [[-0.0003, -0.0003], [0.0003, 0.0003]], "spacing_A": 2.717, "rigid_binding_meV_per_A2": 7.87, "rise_of_second_sheet_by_the_dipole_eV": 0.022, "before_relaxing": {"symbols": ["H", "Si", "Si", "H", "H", "Si", "Si", "H", "H", "Si", "Si", "H", "H", "Si", "Si", "H", "H", "Si", "Si", "H", "H", "Si", "Si", "H", "H", "Si", "Si", "H", "H", "Si", "Si", "H", "H", "Si", "Si", "H", "H", "Si", "Si", "H", "H", "Si", "Si", "H", "H", "Si", "Si", "H", "H", "Si", "Si", "H", "Se", "In", "In", "Se", "Se", "In", "In", "Se", "Se", "In", "In", "Se", "Se", "In", "In", "Se", "Se", "In", "In", "Se", "Se", "In", "In", "Se", "Se", "In", "In", "Se", "Se", "In", "In", "Se", "Se", "In", "In", "Se", "Se", "In", "In", "Se", "Se", "In", "In", "Se", "Se", "In", "In", "Se"], "cell": [[13.900542, 0.0, 0.0], [-6.950271, 12.038224, 0.0], [0.0, 0.0, 25.764798]], "positions": [[-3.207817, 11.112207, 7.0], [-3.207817, 11.112207, 8.491607], [-1.603908, 9.568845, 9.217086], [-1.603908, 9.568845, 10.708693], [0.534637, 10.18619, 7.0], [0.534637, 10.18619, 8.491607], [2.138545, 8.642828, 9.217086], [2.138545, 8.642828, 10.708693], [4.27709, 9.260172, 7.0], [4.27709, 9.260172, 8.491607], [5.880999, 7.716811, 9.217086], [5.880999, 7.716811, 10.708693], [8.019544, 8.334155, 7.0], [8.019544, 8.334155, 8.491607], [9.623453, 6.790794, 9.217086], [9.623453, 6.790794, 10.708693], [-2.138545, 7.408138, 7.0], [-2.138545, 7.408138, 8.491607], [-0.534636, 5.864776, 9.217086], [-0.534636, 5.864776, 10.708693], [1.603909, 6.482121, 7.0], [1.603909, 6.482121, 8.491607], [3.207818, 4.938759, 9.217086], [3.207818, 4.938759, 10.708693], [5.346363, 5.556103, 7.0], [5.346363, 5.556103, 8.491607], [6.950271, 4.012742, 9.217086], [6.950271, 4.012742, 10.708693], [9.088816, 4.630086, 7.0], [9.088816, 4.630086, 8.491607], [10.692725, 3.086725, 9.217086], [10.692725, 3.086725, 10.708693], [-1.069272, 3.704069, 7.0], [-1.069272, 3.704069, 8.491607], [0.534636, 2.160707, 9.217086], [0.534636, 2.160707, 10.708693], [2.673181, 2.778052, 7.0], [2.673181, 2.778052, 8.491607], [4.27709, 1.23469, 9.217086], [4.27709, 1.23469, 10.708693], [6.415635, 1.852034, 7.0], [6.415635, 1.852034, 8.491607], [8.019544, 0.308673, 9.217086], [8.019544, 0.308673, 10.708693], [10.158089, 0.926017, 7.0], [10.158089, 0.926017, 8.491607], [4.811727, 11.42088, 9.217086], [4.811727, 11.42088, 10.708693], [0.0, 0.0, 7.0], [0.0, 0.0, 8.491607], [-5.346362, 10.494862, 9.217086], [-5.346362, 10.494862, 10.708693], [9.577028, 0.17, 18.764798], [10.735407, 2.176371, 17.488762], [10.735407, 2.176371, 14.702729], [9.577028, 0.17, 13.426693], [6.101893, 6.189112, 18.764798], [7.260272, 8.195483, 17.488762], [7.260272, 8.195483, 14.702729], [6.101893, 6.189112, 13.426693], [6.101893, 2.176371, 18.764798], [7.260271, 4.182741, 17.488762], [7.260271, 4.182741, 14.702729], [6.101893, 2.176371, 13.426693], [-0.848378, 10.201853, 18.764798], [7.260271, 0.17, 17.488762], [7.260271, 0.17, 14.702729], [-0.848378, 10.201853, 13.426693], [2.626757, 8.195483, 18.764798], [3.785136, 10.201853, 17.488762], [3.785136, 10.201853, 14.702729], [2.626757, 8.195483, 13.426693], [2.626757, 4.182741, 18.764798], [3.785136, 6.189112, 17.488762], [3.785136, 6.189112, 14.702729], [2.626757, 4.182741, 13.426693], [2.626757, 0.17, 18.764798], [3.785136, 2.176371, 17.488762], [3.785136, 2.176371, 14.702729], [2.626757, 0.17, 13.426693], [-0.848378, 6.189112, 18.764798], [0.31, 8.195483, 17.488762], [0.31, 8.195483, 14.702729], [-0.848378, 6.189112, 13.426693], [-0.848378, 2.176371, 18.764798], [0.31, 4.182741, 17.488762], [0.31, 4.182741, 14.702729], [-0.848378, 2.176371, 13.426693], [6.101893, 10.201853, 18.764798], [0.31, 0.17, 17.488762], [0.31, 0.17, 14.702729], [6.101893, 10.201853, 13.426693], [-4.323514, 8.195483, 18.764798], [-3.165135, 10.201853, 17.488762], [-3.165135, 10.201853, 14.702729], [-4.323514, 8.195483, 13.426693], [9.577028, 4.182741, 18.764798], [-3.165135, 6.189112, 17.488762], [-3.165135, 6.189112, 14.702729], [9.577028, 4.182741, 13.426693]]}, "relaxed": {"symbols": ["H", "Si", "Si", "H", "H", "Si", "Si", "H", "H", "Si", "Si", "H", "H", "Si", "Si", "H", "H", "Si", "Si", "H", "H", "Si", "Si", "H", "H", "Si", "Si", "H", "H", "Si", "Si", "H", "H", "Si", "Si", "H", "H", "Si", "Si", "H", "H", "Si", "Si", "H", "H", "Si", "Si", "H", "H", "Si", "Si", "H", "Se", "In", "In", "Se", "Se", "In", "In", "Se", "Se", "In", "In", "Se", "Se", "In", "In", "Se", "Se", "In", "In", "Se", "Se", "In", "In", "Se", "Se", "In", "In", "Se", "Se", "In", "In", "Se", "Se", "In", "In", "Se", "Se", "In", "In", "Se", "Se", "In", "In", "Se", "Se", "In", "In", "Se"], "cell": [[13.900542, 0.0, 0.0], [-6.950271, 12.038224, 0.0], [0.0, 0.0, 25.766119]], "positions": [[-3.20849, 11.112737, 7.001776], [-3.208005, 11.111987, 8.49424], [-1.604759, 9.567433, 9.216168], [-1.607537, 9.565782, 10.707216], [0.533702, 10.187039, 7.000964], [0.534169, 10.185524, 8.492632], [2.136649, 8.643092, 9.213155], [2.135242, 8.645745, 10.703668], [4.277522, 9.260729, 7.001365], [4.276476, 9.26048, 8.493557], [5.880359, 7.718866, 9.219971], [5.880402, 7.719631, 10.712335], [8.019708, 8.334129, 7.002008], [8.019994, 8.333609, 8.494696], [9.624766, 6.789343, 9.219029], [9.623636, 6.787135, 10.711223], [-2.139273, 7.407715, 7.000675], [-2.138146, 7.408107, 8.492368], [-0.534031, 5.864095, 9.211534], [-0.532373, 5.862292, 10.701685], [1.604407, 6.482234, 7.000066], [1.603076, 6.482233, 8.491333], [3.20817, 4.941438, 9.215549], [3.210738, 4.942609, 10.70674], [5.347416, 5.556576, 7.001601], [5.346657, 5.556942, 8.493953], [6.950543, 4.013145, 9.219977], [6.950974, 4.013408, 10.713489], [9.088935, 4.629296, 7.001927], [9.089418, 4.629446, 8.494493], [10.694518, 3.085302, 9.21999], [10.694586, 3.08448, 10.712523], [-1.069391, 3.7027, 7.000963], [-1.068804, 3.703719, 8.492897], [0.536821, 2.16049, 9.21871], [0.538466, 2.160516, 10.711022], [2.673666, 2.778048, 7.0015], [2.673692, 2.778999, 8.493772], [4.276439, 1.23433, 9.221071], [4.277271, 1.235033, 10.713943], [6.415309, 1.852358, 7.002094], [6.415183, 1.85201, 8.49477], [8.017704, 0.307475, 9.220039], [8.016378, 0.308852, 10.712576], [10.157619, 0.925748, 7.001917], [10.157204, 0.925628, 8.494544], [4.811276, 11.421975, 9.220523], [4.810679, 11.422421, 10.713477], [-6.4e-05, -0.000215, 7.0], [1.3e-05, 1e-05, 8.49198], [-5.347173, 10.494328, 9.221372], [-5.347095, 10.493913, 10.71453], [9.577176, 0.169969, 18.765919], [10.734461, 2.177236, 17.489026], [10.735582, 2.175995, 14.702065], [9.580101, 0.16969, 13.423415], [6.101821, 6.18942, 18.765799], [7.259802, 8.195669, 17.488929], [7.260452, 8.195099, 14.701168], [6.102296, 6.185069, 13.423607], [6.101683, 2.176462, 18.766119], [7.259774, 4.183028, 17.48877], [7.260575, 4.181615, 14.701961], [6.102944, 2.175662, 13.420905], [-0.848541, 10.202212, 18.765634], [7.260073, 0.171159, 17.489085], [7.261756, 0.170833, 14.702672], [-0.842833, 10.205486, 13.431009], [2.627, 8.195525, 18.765336], [3.784707, 10.202673, 17.489279], [3.787425, 10.203199, 14.702575], [2.630857, 8.190872, 13.436479], [2.626323, 4.182765, 18.765538], [3.784883, 6.189127, 17.489195], [3.787162, 6.187156, 14.704024], [2.623039, 4.178011, 13.431805], [2.626297, 0.170231, 18.765494], [3.784985, 2.176988, 17.48907], [3.786453, 2.174041, 14.702114], [2.626444, 0.170823, 13.421298], [-0.848642, 6.189496, 18.765246], [0.309657, 8.19645, 17.489596], [0.310717, 8.196408, 14.705581], [-0.851119, 6.192416, 13.439222], [-0.848567, 2.176285, 18.76554], [0.309226, 4.183417, 17.489463], [0.310109, 4.180326, 14.70425], [-0.853237, 2.176797, 13.425074], [6.102072, 10.201965, 18.765339], [0.309428, 0.170775, 17.489171], [0.31074, 0.168939, 14.7007], [6.103549, 10.199656, 13.421412], [-4.323752, 8.196094, 18.765435], [-3.165375, 10.202802, 17.489248], [-3.165365, 10.201934, 14.701965], [-4.322614, 8.199794, 13.424824], [9.576942, 4.182901, 18.766017], [-3.166072, 6.189766, 17.489278], [-3.167101, 6.188683, 14.703656], [9.574562, 4.185516, 13.423119]]}}, "run_times": ["r²SCAN+rVV10 relaxation of a free sheet in VASP, on 8×8 k-points, 2 runs (4 atoms): 206 to 367 s each on 16 vCPUs (AMD EPYC).", "r²SCAN and HSE06 bands of a free sheet in VASP, on 12×12 k-points, 2 runs (4 atoms): 108 to 353 s each on 16 vCPUs (AMD EPYC, Intel Xeon).", "r²SCAN bands of a free sheet with spin–orbit coupling in VASP, on 24×24 k-points, 2 runs (4 atoms): 93 to 667 s each on 16 vCPUs (AMD EPYC).", "r²SCAN+rVV10 search for the stack's spacing in VASP, on 2×2 k-points (100 atoms): 886 s on 60 vCPUs (AMD EPYC).", "r²SCAN+rVV10 relaxation of the stack in VASP, on 2×2 k-points (100 atoms): 1,959 s on 60 vCPUs (AMD EPYC).", "r²SCAN+rVV10 energy and dipole of the stack in VASP, on 2×2 k-points (100 atoms): 1,581 s on 60 vCPUs (AMD EPYC).", "r²SCAN+rVV10 energy and dipole of the stack's lower sheet in VASP, on 2×2 k-points (52 atoms): 330 s on 60 vCPUs (AMD EPYC).", "r²SCAN+rVV10 energy and dipole of the stack's upper sheet in VASP, on 2×2 k-points (48 atoms): 549 s on 60 vCPUs (Intel Xeon)."]}